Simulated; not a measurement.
{"formula": "Cr4GeSiC2", "space_group": "P-6m2", "property": "magnetocrystalline anisotropy and orbital moments", "method": {"name": "r²SCAN with spin–orbit coupling, in the projected form, by second variation, summed by tetrahedra", "program": "dft", "known_error": "On 20 ferromagnetic metals in our tests, given their measured structures and orders, it had the measured easy direction for 16 and the anisotropy constant within a factor of two for 10, but another order can reverse its sign. r²SCAN has no unique form for spins that can tilt. On 60 random magnets with small cells, in the DFT code but with smearing, older PAW data and coarser k-meshes, the spin–orbit part in its multicollinear form, which we trust less, differed from the projected form's by a median of 21%, and had the other sign for 6. In the projected form, second variation came within 10% of self-consistent runs for 56 of the 58 of those that had both."}, "notes": ["The anisotropy is for 0 K, and includes the dipolar energy. We haven't tested the orbital moments against measurements.", "The remaining notes are on the crystal's structure and ground state.", "r²SCAN puts the magnetic metals Cr, Fe and Co too low in energy beside many of their compounds, so one that has been made can seem unstable, most of all where that element is among its competing phases.", "r²SCAN can give a metal moments that are too large, or that the real one lacks, and can choose the wrong order."], "values": {"anisotropy_constant_MJ_per_m3": -0.34, "anisotropy_energy_meV_per_magnetic_atom": -0.048, "easy_plane_at_right_angles_to": "c", "direction_is_clear_of_the_k_point_error": true, "field_that_turns_it_out_of_the_plane_T": 4.2, "spin_magnetisation_T": 0.21, "orbital_moments_μB": {"spins along c": {"Cr1": -0.008, "Cr2": -0.012}, "spins along a": {"Cr1": -0.006, "Cr2": -0.009}}}, "structure": {"cell": {"a": 2.96, "c": 11.92}, "sites": [["Cr", "2g", 0, 0, 0.3435], ["Cr", "2h", "1/3", "2/3", 0.1666], ["Ge", "1a", 0, 0, 0], ["Si", "1d", "1/3", "2/3", 0.5], ["C", "2i", "2/3", "1/3", 0.256]], "relaxed_in": "r²SCAN", "starting_structure": "a calculated one from the Open Quantum Materials Database"}, "ground_state": {"method": "r²SCAN", "program": "dft", "energy_above_hull_meV_per_atom": 45, "magnetic_order": "ferrimagnetic"}, "notes_on_the_results": {"notes": ["In the calculated order, spins are opposed in all of the Cr1–Cr2 pairs at 2.71 Å and in none of the Cr1–Cr1 pairs at 2.96 Å. An element's sites are numbered as they come in the structure. The real crystal's pattern can be another.", "Spin–orbit coupling is added to the collinear state by second variation. In r²SCAN the spin moments within atomic spheres are Cr1 −1.22, Cr2 1.97, Ge −0.11, Si 0.06, C −0.07 μB.", "The spins lie in the plane at right angles to c. Along c they cost 0.048 meV per magnetic atom more, so K = −0.342 MJ/m³, to within about 0.036 from the k-points and how they are summed.", "In meV per magnetic atom, the energy along a less that along c is made of +0.002 from spin–orbit coupling in second variation with smearing, +0.006 from removing the smearing and −0.056 from the dipolar fields between the atoms (without a sample's shape). Half the change in each element's spin–orbit energy is Cr +0.008, Ge −0.004, Si −0.002, C +0.000. That splits what two elements cause together equally between them, and would add up to the first part if second order were exact. The shares leave out what removing the smearing adds, so they are at best a rough guide to which element causes the anisotropy.", "Orbital moments are means over a site's atoms, projected on orthogonalised (Löwdin) atomic orbitals, in second variation, and positive where parallel to the atom's spin.", "As a magnet it has no easy axis, and so no magnetic hardness.", "The dipolar part is summed over the spin density of the run without spin–orbit coupling. It leaves out each atom's field on itself, taking an atom to be all the points that lie nearest to it. With touching spheres as the atoms, it would be −0.053 meV per magnetic atom, in place of −0.056.", "In its projected form, r²SCAN sees the spin density only along the direction that is being tested, so a tilt of the spins away from that direction has no exchange field.", "The finest k-mesh has 5,408 points. The directions' energies are summed on it by tetrahedra, which have no smearing but converge more slowly with the k-mesh. The density, the spin and orbital moments and the elements' shares have a Gaussian smearing of 0.1 eV. The PAW data and the cutoff, of 528 eV, are the defaults of the DFT code."]}, "run_times": {"this_property": ["r²SCAN single point (8 atoms, 676 k-points, spin-polarised): 21 s on 4 vCPUs (Intel Xeon).", "NumPy and SciPy, dipolar sum over the spin density: 3 s on 4 vCPUs (Intel Xeon).", "r²SCAN single point with force-theorem magnetic anisotropy, continued from the converged state (8 atoms, 676 k-points, 5,408-point k-mesh for the non-self-consistent bands, spin-polarised): 2.8 min on 4 vCPUs (Intel Xeon).", "Together these used 13 vCPU-minutes."]}}